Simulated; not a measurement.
{"formula": "Ca2MgSn5", "space_group": "Pbam", "property": "optical response and colour of a metal", "method": {"name": "r²SCAN", "program": "dft", "known_error": "In our tests on 21 metals, its reflectance near 633 nm missed the measured one by 4 percentage points in the median, but by 19 to 28 in copper, TiN and AuAl₂, and in an earlier test by 38 in VN."}, "notes": ["The spectrum is that of independent particles, without local fields or spin–orbit coupling. The free electrons' damping isn't calculated, but taken as 0.1 eV. The transitions between bands are smeared by 0.1 eV, and their lifetimes, which would smooth peaks and dips, are left out.", "A reflectance is a flat surface's at normal incidence, and the colour is that of its mirror reflection in daylight. They and ε are means over polarisations. The film is free-standing and has that mean ε, and the sunlight is AM1.5G. The sphere is far smaller than the wavelength, and a value for a range is a mean over photon energy.", "The lowest plasmon is taken as the first energy at which ε₁ rises through zero with an ε₂ under 2, or under 5 if that zero is sharp. The strongest peak of energy loss can lie far higher. Over 8 eV ε₁ often grazes zero, so the plasmon can be many eV wide, and another zero could have counted. Its energy hasn't been tested against measurement.", "The remaining notes are on the crystal's structure and ground state.", "r²SCAN puts grey tin, the reference for Sn, about 0.1 eV per atom too far below white tin, the metal (against the real difference in Mehl et al., arXiv:2010.07168). So a metal's formation energy can be about 0.1 eV too high for each Sn atom, as our fit to measured intermetallics also finds, with a wide scatter. That changes its energy above the hull only where elemental Sn is a competing phase."], "structure": {"cell": {"a": 6.559, "b": 13.16, "c": 4.821}, "sites": [["Ca", "4g", 0.2218, 0.3676, 0], ["Mg", "2b", 0, 0, 0.5], ["Sn", "2d", 0, 0.5, 0.5], ["Sn", "4g", 0.2228, 0.1171, 0], ["Sn", "4h", 0.0148, 0.757, 0.5]], "relaxed_in": "r²SCAN", "starting_structure": "a calculated one from the Alexandria database"}, "values": {"unscreened_plasma_energy_of_free_electrons_eV": 4.6, "least_unscreened_plasma_energy_over_polarisations_eV": 4.4, "polarisation_of_plasmon_and_onset": "none, as they are those of the mean ε", "lowest_plasmon_eV": 13.06, "interband_onset_eV": null, "reflectance_percent": {"450 nm": 75, "550 nm": 79, "633 nm": 81, "650 nm": 81}, "permittivity_at_633_nm": {"ε1": -25, "ε2": 18}, "interband_ε2": {"0.5 eV": 164, "0.75 eV": 94, "1 eV": 65, "1.25 eV": 47, "1.5 eV": 34, "2 eV": 17, "3 eV": 7.0, "5 eV": 5.3}, "plasmonic_quality_−ε1/ε2_at_633_nm": 1.4, "colour_CIELAB": {"L*": 91, "a*": 0, "b*": 3, "C*": 3}, "sunlight_absorbed_by_an_opaque_piece_percent": 20, "daylight_through_a_10_nm_film_percent": 21, "width_of_hyperbolic_range_eV": 0.0, "absorption_of_a_small_sphere_in_water_um2_per_um3": {"400 to 700 nm": 12, "700 to 1350 nm": 2.1}, "mean_interband_ε2_from_800_to_2500_nm": 73}, "ground_state": {"method": "r²SCAN", "program": "dft", "energy_above_hull_meV_per_atom": 80, "magnetic_order": "none"}, "notes_on_the_results": {"notes": ["The free electrons' plasma energy is 4.60 eV (4.8 along a, 4.6 along b and 4.4 along c). With the transitions between bands, the lowest plasmon lies at 13.06 eV, where the mean ε₁ rises through zero and ε₂, with the free electrons' part, is 0.18.", "The mean ε₂ of the transitions between bands is already over 1 at 0.3 eV, the lowest energy that is looked at, so no onset is given. A clear window, in which it stays under 1 just above the plasmon, is looked for only where the plasmon lies under 5 eV.", "At 633 nm, depending on the polarisation, it reflects 80% along a, 78% along b and 84% along c, a contrast of 5 points by the unrounded values.", "The absorption of a small sphere of it in water has no strong, clear peak between 0.5 and 5 eV, but rises to 102 μm² per μm³ by 5 eV. The sphere's plasmon needs ε₁ near −3.5 and a small ε₂."]}, "run_times": {"this_property": ["r²SCAN single point with independent-particle optics (16 atoms, 140 k-points, 70-point k-mesh for the optics, 237 bands, k·p interpolation between the k-points): 6.7 min on 4 vCPUs (Intel Xeon)."]}}